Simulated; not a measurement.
{"material": "Rh(001) on VN(110) (rock salt structure)", "family": "metal films on conducting carbides and nitrides", "design": {"metal": "Rh(001)", "substrate": "VN(110)"}, "interface": "Rh(001) on VN(110) (rock salt structure)", "metal_structure": "fcc", "model": "A clean film on a clean face, at 0 K. It is strained to a common cell with at least six of its atoms to a layer, and never to a smaller one or a multiple of that, even where the two lattices match, so it usually meets the face at many different sites. The work of adhesion is the work to part them, or twice the metal's surface energy if that is less. The contact angle follows from it by the Young–Dupré equation.", "method": "r²SCAN+rVV10 with PAW at 450 eV, in the DFT code. The learned potential PET-MAD searched for the face's reconstruction and the film's placing, and DFT relaxed the lowest that it found, with the ceramic's lower half held and the film's outer layers rigid. There is no dipole correction. Each material's crystal and surface energy, and an insulator's band edges, were calculated once beforehand, and aren't among this design's timed runs.", "check_against_measurements": {"summary": "The work of adhesion was compared with published wetting, mostly read at second hand (Samsonov 1980, Xiao 1996, Nicholas 1998, Frage 2002, and others). Nearly all is of liquid drops, whose works were divided by 0.78, the median ratio of the liquids' measured tensions to the calculated surface energies. Only six pairs on these crystals were scored, too few for a verdict. Changes between Ag, Cu, Co and Ni on TiN were 0.89 J/m² off, against 1.68 for predicting none. The one change of substrate was 2.7 J/m² off, against a single doubtful angle for Co on ZrN, so the least change is supported only for a change of metal. On TiN and TiC, Ag, Cu, Co and Sn came out 0.5 to 1.2 J/m² too high. Pairs that reacted in the laboratory or were disputed were left out, though some are allowed here, such as Co on TiC. The angle was not scored, and the height is unchecked. Those six are all on the rock salt structure. Two that were found later, Cu on Mo₂C and Ag on Ti₂SnC, were missed by 0.1 and 0.2 J/m². The second was calculated to wet fully, so its value is just twice silver's surface energy. The other structures are unchecked, as are films of Sb, Bi and compounds.", "properties": {"work of adhesion": {"bar": "missed, with an error in a change of 1.30 J/m² where at most 0.45 was allowed, on 4 independent changes where 8 were needed", "least_change_taken_as_resolved": "1.5 J/m²"}}}, "work_of_adhesion_J_per_m2": 4.08, "work_to_part_J_per_m2": 4.08, "work_to_part_before_sides_relax_J_per_m2": 4.63, "work_to_part_by_PET_MAD_J_per_m2": 3.3, "given_back_as_sides_relax_J_per_m2": {"film": 0.2, "ceramic": 0.35}, "contact_angle_degrees": 71, "metal_surface_energy_J_per_m2": 3.08, "ceramic_surface_energy_mean_of_both_faces_J_per_m2": 2.5, "first_layer_above_highest_ceramic_atom_angstrom": 1.72, "first_layer_to_nearest_ceramic_atom": {"Rh–V": {"least_angstrom": 2.27, "mean_angstrom": 2.54, "film_atoms": 10, "film_atoms_near_the_least": 7, "near_means_within_angstrom": 0.35}, "Rh–N": {"least_angstrom": 2.01, "mean_angstrom": 2.33, "film_atoms": 10, "film_atoms_near_the_least": 7, "near_means_within_angstrom": 0.35}}, "in_the_top_angstrom_of_a_cell_of_the_bare_face": "1 N and 1 V", "area_angstrom2": 71.1, "film_principal_strains": [0.0249, -0.0337], "angle_as_laid_between_film_shortest_in_plane_bond_and_face_shortest_repeat_degrees": 27.9, "k_mesh": [4, 2, 1], "structure_relaxed_by_PET_MAD": {"cell_angstrom": [[5.788, 0.0, 0.0], [0.0, 12.278, 0.0], [0.0, 0.0, 25.962]], "elements": ["V", "V", "V", "V", "V", "V", "N", "N", "N", "N", "N", "N", "V", "V", "V", "V", "V", "V", "N", "N", "N", "N", "N", "N", "V", "V", "V", "V", "V", "V", "N", "N", "N", "N", "N", "N", "V", "V", "V", "V", "V", "V", "N", "N", "N", "N", "N", "N", "V", "V", "V", "V", "V", "V", "N", "N", "N", "N", "N", "N", "V", "V", "V", "V", "V", "V", "N", "N", "N", "N", "N", "N", "Rh", "Rh", "Rh", "Rh", "Rh", "Rh", "Rh", "Rh", "Rh", "Rh", "Rh", "Rh", "Rh", "Rh", "Rh", "Rh", "Rh", "Rh", "Rh", "Rh", "Rh", "Rh", "Rh", "Rh", "Rh", "Rh", "Rh", "Rh", "Rh", "Rh", "Rh", "Rh", "Rh", "Rh", "Rh", "Rh", "Rh", "Rh", "Rh", "Rh"], "positions_angstrom": [[1.451, 2.047, 5.753], [1.451, 6.14, 5.753], [1.451, 10.233, 5.753], [4.345, 2.047, 5.753], [4.345, 6.14, 5.753], [4.345, 10.233, 5.753], [1.452, 0.001, 5.5], [1.452, 4.094, 5.5], [1.452, 8.187, 5.5], [4.346, 0.001, 5.5], [4.346, 4.094, 5.5], [4.346, 8.187, 5.5], [0.008, 12.275, 6.801], [0.008, 4.089, 6.801], [0.008, 8.182, 6.801], [2.902, 12.275, 6.801], [2.902, 4.089, 6.801], [2.902, 8.182, 6.801], [0.003, 2.043, 6.971], [0.003, 6.136, 6.971], [0.003, 10.228, 6.971], [2.897, 2.043, 6.971], [2.897, 6.136, 6.971], [2.897, 10.228, 6.971], [1.447, 2.046, 8.432], [1.447, 6.139, 8.432], [1.447, 10.232, 8.432], [4.341, 2.046, 8.432], [4.341, 6.139, 8.432], [4.341, 10.232, 8.432], [1.447, 0.0, 8.432], [1.447, 4.093, 8.432], [1.447, 8.185, 8.432], [4.341, 0.0, 8.432], [4.341, 4.093, 8.432], [4.341, 8.185, 8.432], [0.095, 0.096, 9.936], [-0.03, 4.264, 9.752], [0.018, 8.36, 9.798], [2.801, 0.17, 9.849], [2.968, 4.238, 9.89], [2.823, 8.371, 9.888], [0.011, 2.13, 9.861], [-0.009, 6.228, 9.892], [-0.007, 10.318, 9.906], [2.947, 2.148, 9.86], [2.863, 6.263, 9.839], [2.9, 10.355, 9.882], [1.469, 2.014, 11.286], [1.534, 6.18, 11.393], [1.577, 10.221, 11.449], [4.598, 2.058, 11.497], [4.224, 6.15, 11.347], [4.168, 10.24, 11.484], [1.491, 12.28, 11.414], [1.479, 4.134, 11.297], [1.386, 8.22, 11.352], [4.373, 12.327, 11.365], [4.422, 4.118, 11.327], [4.306, 8.227, 11.324], [5.804, -0.054, 12.796], [5.85, 4.312, 12.639], [5.758, 8.295, 12.723], [2.963, 0.285, 12.72], [2.936, 4.189, 12.584], [2.851, 8.092, 12.665], [5.959, 2.102, 12.762], [5.714, 6.215, 12.652], [5.758, 10.261, 12.703], [3.007, 2.176, 12.698], [2.852, 6.155, 12.907], [2.853, 10.241, 12.905], [6.834, 7.768, 14.844], [4.584, 6.553, 14.414], [7.944, 5.274, 14.723], [5.663, 10.186, 14.717], [9.142, 8.992, 14.782], [6.673, 13.841, 14.625], [4.438, 12.601, 14.845], [7.952, 11.399, 14.679], [5.604, 16.292, 14.869], [9.048, 15.051, 14.685], [8.612, 7.082, 16.623], [6.19, 5.904, 16.633], [3.865, 4.636, 16.669], [7.373, 9.549, 16.696], [5.051, 8.364, 16.672], [8.45, 13.263, 16.661], [6.239, 11.992, 16.663], [3.899, 10.823, 16.699], [7.37, 15.712, 16.673], [5.024, 14.439, 16.671], [6.784, 7.719, 18.568], [4.469, 6.491, 18.568], [7.942, 5.264, 18.568], [5.627, 10.175, 18.568], [9.1, 8.947, 18.568], [6.784, 13.858, 18.568], [4.469, 12.63, 18.568], [7.942, 11.403, 18.568], [5.627, 16.314, 18.568], [9.1, 15.086, 18.568], [8.521, 7.105, 20.462], [6.206, 5.877, 20.462], [3.89, 4.65, 20.462], [7.363, 9.561, 20.462], [5.048, 8.333, 20.462], [8.521, 13.244, 20.462], [6.206, 12.016, 20.462], [3.89, 10.789, 20.462], [7.363, 15.7, 20.462], [5.048, 14.472, 20.462]]}, "structure_relaxed_by_DFT": {"cell_angstrom": [[5.788, 0.0, 0.0], [0.0, 12.278, 0.0], [0.0, 0.0, 25.962]], "elements": ["V", "V", "V", "V", "V", "V", "N", "N", "N", "N", "N", "N", "V", "V", "V", "V", "V", "V", "N", "N", "N", "N", "N", "N", "V", "V", "V", "V", "V", "V", "N", "N", "N", "N", "N", "N", "V", "V", "V", "V", "V", "V", "N", "N", "N", "N", "N", "N", "V", "V", "V", "V", "V", "V", "N", "N", "N", "N", "N", "N", "V", "V", "V", "V", "V", "V", "N", "N", "N", "N", "N", "N", "Rh", "Rh", "Rh", "Rh", "Rh", "Rh", "Rh", "Rh", "Rh", "Rh", "Rh", "Rh", "Rh", "Rh", "Rh", "Rh", "Rh", "Rh", "Rh", "Rh", "Rh", "Rh", "Rh", "Rh", "Rh", "Rh", "Rh", "Rh", "Rh", "Rh", "Rh", "Rh", "Rh", "Rh", "Rh", "Rh", "Rh", "Rh", "Rh", "Rh"], "positions_angstrom": [[1.451, 2.047, 5.753], [1.451, 6.14, 5.753], [1.451, 10.233, 5.753], [4.345, 2.047, 5.753], [4.345, 6.14, 5.753], [4.345, 10.233, 5.753], [1.452, 0.001, 5.5], [1.452, 4.094, 5.5], [1.452, 8.187, 5.5], [4.346, 0.001, 5.5], [4.346, 4.094, 5.5], [4.346, 8.187, 5.5], [0.008, 12.275, 6.801], [0.008, 4.089, 6.801], [0.008, 8.182, 6.801], [2.902, 12.275, 6.801], [2.902, 4.089, 6.801], [2.902, 8.182, 6.801], [0.003, 2.043, 6.971], [0.003, 6.136, 6.971], [0.003, 10.228, 6.971], [2.897, 2.043, 6.971], [2.897, 6.136, 6.971], [2.897, 10.228, 6.971], [1.447, 2.046, 8.432], [1.447, 6.139, 8.432], [1.447, 10.232, 8.432], [4.341, 2.046, 8.432], [4.341, 6.139, 8.432], [4.341, 10.232, 8.432], [1.447, 0.0, 8.432], [1.447, 4.093, 8.432], [1.447, 8.185, 8.432], [4.341, 0.0, 8.432], [4.341, 4.093, 8.432], [4.341, 8.185, 8.432], [0.019, 0.004, 9.952], [-0.003, 4.274, 9.762], [-0.018, 8.182, 9.802], [2.896, 0.151, 9.783], [2.912, 3.961, 9.834], [2.886, 8.304, 9.869], [0.01, 2.098, 9.842], [-0.019, 6.203, 9.922], [-0.005, 10.227, 9.879], [2.926, 2.051, 9.911], [2.887, 6.154, 9.817], [2.894, 10.327, 9.857], [1.361, 2.088, 11.377], [1.568, 6.146, 11.373], [1.569, 10.172, 11.411], [4.583, 2.039, 11.455], [4.179, 6.17, 11.409], [4.105, 10.206, 11.477], [1.467, 12.276, 11.357], [1.457, 4.113, 11.265], [1.414, 8.171, 11.314], [4.352, 12.27, 11.378], [4.38, 4.105, 11.281], [4.288, 8.201, 11.322], [5.811, -0.204, 12.738], [5.812, 4.284, 12.594], [5.76, 8.21, 12.649], [2.902, 0.284, 12.659], [2.911, 4.109, 12.542], [2.835, 7.958, 12.661], [5.921, 2.062, 12.817], [5.72, 6.178, 12.676], [5.739, 10.185, 12.707], [2.98, 2.145, 12.722], [2.812, 6.056, 12.971], [2.815, 10.169, 12.904], [6.808, 7.645, 14.815], [4.56, 6.407, 14.406], [7.921, 5.154, 14.713], [5.64, 10.063, 14.712], [9.125, 8.868, 14.756], [6.685, 13.683, 14.578], [4.423, 12.486, 14.822], [7.948, 11.259, 14.599], [5.602, 16.15, 14.816], [9.04, 14.919, 14.69], [8.576, 6.966, 16.6], [6.176, 5.774, 16.59], [3.867, 4.513, 16.63], [7.366, 9.432, 16.649], [5.035, 8.24, 16.637], [8.458, 13.134, 16.629], [6.221, 11.868, 16.625], [3.878, 10.698, 16.651], [7.35, 15.579, 16.637], [5.023, 14.31, 16.63], [6.772, 7.595, 18.521], [4.457, 6.367, 18.521], [7.93, 5.139, 18.521], [5.614, 10.05, 18.521], [9.087, 8.822, 18.521], [6.772, 13.734, 18.521], [4.457, 12.506, 18.521], [7.93, 11.278, 18.521], [5.614, 16.189, 18.521], [9.087, 14.962, 18.521], [8.508, 6.981, 20.416], [6.193, 5.753, 20.416], [3.878, 4.525, 20.416], [7.351, 9.436, 20.416], [5.036, 8.208, 20.416], [8.508, 13.12, 20.416], [6.193, 11.892, 20.416], [3.878, 10.664, 20.416], [7.351, 15.575, 20.416], [5.036, 14.348, 20.416]]}, "run_times": ["search of a film's placings with PET-MAD (112 atoms): 110 s on 16 vCPUs (AMD EPYC).", "r²SCAN+rVV10 relaxation of a slab, 5 runs (40 to 112 atoms): 32 to 539 s each on 16 vCPUs (AMD EPYC, Intel Xeon)."]}